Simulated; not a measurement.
{"formula": "Hf4AlGeN2", "space_group": "P-6m2", "property": "electric field gradients and quadrupole couplings", "method": {"name": "r²SCAN", "program": "dft", "known_error": "In our tests on 74 crystals, 83 quadrupole couplings of various elements lay typically 10% from the measured ones, and within 25% four times in five, though small ones can be far off."}, "notes": ["The gradients are for atoms at rest. Vzz is the tensor's principal value of largest size. A coupling is the size of eQVzz/h, for the isotope's tabulated quadrupole moment Q (Stone, IAEA, INDC(NDS)-0833, 2021). A site's number counts its element's sites in the structure's order.", "Spin–orbit coupling is left out, which can move the gradients at and beside Hf. In our tests it moved some heavy elements' by next to nothing, and Bi's in Bi₂Se₃ by over half."], "caution": "Some of these results are doubtful; see the notes after them.", "structure": {"cell": {"a": 3.198, "c": 13.885}, "sites": [["Hf", "2g", 0, 0, 0.3474], ["Hf", "2h", "1/3", "2/3", 0.1642], ["Al", "1a", 0, 0, 0], ["Ge", "1d", "1/3", "2/3", 0.5], ["N", "2i", "2/3", "1/3", 0.2558]], "relaxed_in": "r²SCAN", "starting_structure": "a calculated one from the Open Quantum Materials Database"}, "values": {"sites": {"Hf1": {"Vzz_1e21_V_per_m2": 2.05, "asymmetry": 0.0, "isotope": "177Hf", "quadrupole_coupling_size_MHz": 167, "highest_NQR_line_MHz": 35.8}, "Hf2": {"Vzz_1e21_V_per_m2": 8.43, "asymmetry": 0.0, "isotope": "177Hf", "quadrupole_coupling_size_MHz": 687, "highest_NQR_line_MHz": 147}, "Al": {"Vzz_1e21_V_per_m2": -4.47, "asymmetry": 0.0, "Vzz_axis": "along c", "isotope": "27Al", "quadrupole_coupling_size_MHz": 15.9, "highest_NQR_line_MHz": 4.76}, "Ge": {"Vzz_1e21_V_per_m2": -16.7, "asymmetry": 0.0, "isotope": "73Ge", "quadrupole_coupling_size_MHz": 79.0, "highest_NQR_line_MHz": 13.2}, "N": {"Vzz_1e21_V_per_m2": -0.15, "asymmetry": 0.0, "isotope": "14N", "quadrupole_coupling_size_MHz": 0.075, "highest_NQR_line_MHz": 0.056}}}, "ground_state": {"method": "r²SCAN", "program": "dft", "energy_above_hull_meV_per_atom": 114, "magnetic_order": "none"}, "notes_on_the_results": {"notes": ["By Löwdin's projections, Al's p orbital along the axis of Vzz holds 1.01 electrons, and the two across it 0.66 each on average. These counts move charge from anions to cations, so they compare only between sites with like neighbours, and to about 0.03 electron. In our tests such counts followed large changes of a gradient, but not always those of about 10%.", "At Hf1, Hf2, Ge and N, a coarser mesh of k-points may change the gradient by up to a quarter, or by 0.04 × 10²¹ V/m² where it is small."]}, "run_times": {"this_property": ["r²SCAN single point with electric field gradients (8 atoms, 4,056 k-points): 48 s on 16 vCPUs (Intel Xeon).", "r²SCAN single point with electric field gradients (8 atoms, 2,000 k-points): 1.8 min on 4 vCPUs (Intel Xeon).", "r²SCAN single point (8 atoms, 900 k-points): 68 s on 4 vCPUs (Intel Xeon).", "Together these used 25 vCPU-minutes."]}}